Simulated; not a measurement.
{"formula": "MgGeF6", "space_group": "Fm-3m", "property": "large polarons", "method": {"name": "r²SCAN, by Fröhlich's model and Feynman's solution of it, from the band masses, the Born charges and the vibrations at Γ", "program": "dft", "known_error": "In our tests on six simple semiconductors and halides, the electrons' coupling lay within 20% of the value that follows from measurements in five (listed by Devreese, arXiv:cond-mat/0004497) and was half of it in CuCl (whose measured phonon we took from memory), and holes, edges of d or f bands and compounds of Pb, Bi or Po weren't tested."}, "notes": ["Masses are in electron masses, at the polar phonons' energy from each band edge, and α is the Fröhlich coupling. The model leaves out short-range forces, which can trap a carrier whatever its α.", "The remaining notes are on the crystal's structure and ground state.", "The gap of a halide in r²SCAN is typically 25 to 35% too narrow, by our tests."], "caution": "Some of these results are doubtful; see the notes after them.", "structure": {"cell": {"a": 7.533}, "sites": [["Mg", "4a", 0, 0, 0], ["Ge", "4b", 0.5, 0.5, 0.5], ["F", "24e", 0.262, 0, 0]], "relaxed_in": "r²SCAN", "starting_structure": "a calculated one from the Open Quantum Materials Database"}, "values": {"electron_frohlich_coupling": null, "electron_polaron_binding_meV": null, "electron_polaron_mass_m_e": null, "hole_frohlich_coupling": null, "hole_polaron_binding_meV": null, "hole_polaron_mass_m_e": null, "mean_longitudinal_polar_phonon_meV": null}, "ground_state": {"method": "r²SCAN", "program": "dft", "energy_above_hull_meV_per_atom": 14, "magnetic_order": "none"}, "notes_on_the_results": {"notes": ["A vibration at Γ is imaginary, at 60i cm⁻¹, so the crystal would distort. That vibration's kinetic energy is 100% F.", "ε∞ is 1.88. What follows is for the undistorted crystal, and leaves out any vibration that stays imaginary with the long wave's own field. By the others, 1/ε∞ − 1/ε₀, as a mean over directions, is 0.310. The longitudinal polar modes that screen most lie between 44 and 90 meV. Of all this, only ε∞ counts as a value.", "Electrons, at Γ: the conductivity mass is 0.60, and α uses ⟨√m⟩² = 0.60. Summed over the polar modes, α is 3.62, and with a mean phonon of 62 meV the length √(ħ/2mω) is 10.1 Å. The polaron is bound by 236 meV, and its mass is 1.4. None of these numbers for the electrons counts as a value, since the crystal would distort.", "Holes, at Γ: the conductivity mass is 3.5, and α uses ⟨√m⟩² = 4.2, over 3 bands. Summed over the polar modes, α is 9.62, and with a mean phonon of 62 meV the length √(ħ/2mω) is 3.8 Å. The polaron is bound by 785 meV, and its mass is 510. The bands' mixing, which is left out, would make the polaron heavier. By direction and band, the masses run from about 1.9 to 53 or more, so one mass stands for them only roughly. The polaron's binding and mass are unsure, since so strongly coupled a carrier may well trap itself and hop, which a large polaron's model doesn't describe. None of these numbers for the holes counts as a value, since the crystal would distort.", "The remaining notes are on the crystal's structure and ground state.", "The crystal lies 14 meV per atom above another structure of this formula, one built by analogy with a form of MgSnF₆, in space group R-3."]}, "run_times": {"this_property": ["r²SCAN DFPT Γ-point phonons, permittivity and Born charges with their ground state (8 atoms, 5×5×5 k-mesh, further k-points of its own for the field's response): 38 s on 4 vCPUs (Intel Xeon).", "r²SCAN single point with band energies (8 atoms, 5×5×5 k-mesh, bands at 49 k-points): 10 s on 4 vCPUs (Intel Xeon).", "Together these used 3.2 vCPU-minutes."]}}